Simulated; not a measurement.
{"formula": "Sr4Al6O12S", "space_group": "I-43m", "property": "dielectric response", "method": {"name": "r²SCAN perturbation theory, at 0 K", "program": "dft", "known_error": "In our tests against measurements, in r²SCAN, electronic permittivities of main-group and closed-shell compounds were typically 4% too high (65 crystals), and static ones under 20 were 4% off (85, mostly measured at room temperature)."}, "notes": ["The indices and the reflectance, at normal incidence, hold well below the gap and above the vibrations, and the polarisability is by Clausius and Mossotti's relation.", "Tensors have x along a and y in the plane of a and b, and a Born tensor is that of the atom at its site's listed position, with a row for each direction of the field.", "The listed frequencies are harmonic, at Γ and transverse, with each degenerate set given once. Stability away from Γ wasn't calculated.", "The static permittivity is for a cell that keeps its shape, so it leaves out any part from a piezoelectric strain.", "The remaining notes are on the crystal's structure and ground state.", "The gap in r²SCAN is typically 20 to 30% too narrow, by our tests."], "values": {"static_permittivity": 9.27, "electronic_permittivity": 2.68, "ionic_permittivity": 6.59, "refractive_index": 1.64, "principal_refractive_indices": [1.637, 1.637, 1.637], "birefringence": 0.0, "reflectance_below_the_gap": 0.058, "electronic_polarisability_Å3_per_formula_unit": 34.2, "static_permittivity_tensor": [[9.27, 0, 0], [0, 9.27, 0], [0, 0, 9.27]], "electronic_permittivity_tensor": [[2.68, 0, 0], [0, 2.68, 0], [0, 0, 2.68]], "born_charges_e": [{"site": "Sr", "mean": 2.26, "tensor": [[2.26, -0.04, -0.04], [-0.04, 2.26, -0.04], [-0.04, -0.04, 2.26]]}, {"site": "Al", "mean": 2.47, "tensor": [[2.34, 0, 0], [0, 2.53, -0.02], [0, 0.02, 2.53]]}, {"site": "O", "mean": -1.83, "tensor": [[-1.82, 0.51, 0.02], [0.51, -1.82, 0.02], [0.02, 0.02, -1.84]]}, {"site": "S", "mean": -1.93}], "infrared_active_frequencies_cm-1": [63, 119, 181, 194, 289, 395, 407, 634, 683, 858], "permittivity_that_each_adds": [4.08, 0.06, 0.07, 1.08, 0.0, 0.6, 0.12, 0.13, 0.08, 0.38], "other_optical_frequencies_cm-1": [42, 109, 120, 175, 195, 224, 250, 285, 389, 436, 449, 520, 521, 825, 884, 907, 930], "highest_polar_longitudinal_frequency_cm-1": 927}, "structure": {"cell": {"a": 9.273}, "sites": [["Sr", "8c", 0.1848, 0.1848, 0.1848], ["Al", "12d", 0.25, 0.5, 0], ["O", "24g", 0.1522, 0.1522, 0.4474], ["S", "2a", 0, 0, 0]], "relaxed_in": "r²SCAN", "starting_structure": "a calculated one from the Materials Project"}, "ground_state": {"method": "r²SCAN", "program": "dft", "energy_above_hull_meV_per_atom": 9, "magnetic_order": "none"}, "notes_on_the_results": {"notes": ["Of the 6.59 that the ions add to the mean permittivity, 4.08 comes from the vibration at 63 cm⁻¹ (kinetic energy 60% O and 32% Sr), 1.08 from that at 194 cm⁻¹ (57% S, 24% Sr and 16% O) and 0.60 from that at 395 cm⁻¹ (57% O and 42% Al). The polar vibrations' mean frequency, weighted by what each adds and taken over inverse squares, is 79 cm⁻¹.", "The lowest optical vibration's kinetic energy is 58% Sr and 33% O, and the highest one's 79% O and 20% Al."]}, "run_times": {"this_property": ["r²SCAN DFPT Γ-point phonons, permittivity and Born charges with their ground state (23 atoms, 3×3×3 k-mesh, 4×4×4 k-mesh for the field's response in a reduced basis): 2.2 min on 16 vCPUs (AMD EPYC)."]}}